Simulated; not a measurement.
{"formula": "La3Mn4Sn4", "space_group": "Immm", "property": "vacancy", "of": {"defect": "Mn vacancy", "charge": 0}, "method": {"name": "r²SCAN supercell, relaxed in a fixed cell", "program": "dft", "known_error": "In 25 pure metals the vacancy's energy was 0.3 eV from the measured one on average and up to 1.1 eV off; no alloy or metallic compound was checked, and of magnetic compounds only two oxides, whose O vacancies were 0.3 and 0.9 eV too high."}, "notes": ["It is in an antiferromagnetic supercell of 55 atoms that repeats every 11.1 Å.", "In the compound the chemical potential of Mn is at most its element's, and wherever it is lower, the vacancy costs less by as much.", "The values leave out spin–orbit coupling.", "The remaining notes are on the crystal's structure and ground state.", "r²SCAN can give a metal moments that are too large, or that the real one lacks, and can choose the wrong order.", "r²SCAN's large moments on Mn made several metals' volumes over 5% too large in our tests."], "structure": {"cell": {"a": 4.711, "b": 7.553, "c": 15.347}, "sites": [["La", "2a", 0, 0, 0], ["La", "4j", 0.5, 0, 0.3733], ["Mn", "8l", 0, 0.3156, 0.3273], ["Sn", "4h", 0, 0.1954, 0.5], ["Sn", "4i", 0, 0, 0.2177]], "relaxed_in": "r²SCAN", "starting_structure": "a calculated one from the Open Quantum Materials Database"}, "values": {"formation_energy_with_its_atom_put_in_its_element_eV": 0.42, "the_same_with_no_atom_moved_eV": 0.53, "element_as": "antiferromagnetic δ-Mn (space group Im-3m, lower in r²SCAN than its usual form)", "change_of_net_moment_muB": 3.6}, "ground_state": {"method": "r²SCAN", "program": "dft", "energy_above_hull_meV_per_atom": 0, "magnetic_order": "antiferromagnetic"}, "notes_on_the_results": {"notes": ["Relaxing moves the nearest atoms: 1 Mn by 0.04 Å inwards; 4 Sn by 0.01 Å outwards on average.", "A learned potential (PET-OMat) gave DFT its first guess. It also pushed the atoms around this vacancy to look for other minima, and the lowest that it reached in that way led DFT to a higher form. Also relaxed: the same site from a pushed guess, 0.11 eV higher (its largest move is Mn's 1.55 Å and its shortest new contact is Mn–Sn at 2.93 Å)."]}, "run_times": {"this_property": ["The learned potential PET-OMat, relaxations of a supercell with a vacancy (54 atoms, 1 defect position): 35 s on 16 vCPUs (AMD EPYC).", "r²SCAN relaxation in a fixed cell, 3 runs (12 k-points, spin-polarised, 4 steps): from 2.2 min (55 atoms) to 2.9 min (54 atoms) on 16 vCPUs (AMD EPYC), summing to 7.7 min.", "r²SCAN single point, 4 runs (spin-polarised): from 87 s (54 atoms, 12 k-points) to 12 min (54 atoms, 120 k-points) on 16 vCPUs (AMD EPYC), summing to 27 min.", "r²SCAN single point (11 atoms, 60 k-points, spin-polarised): 45 s on 4 vCPUs (Intel Xeon Platinum 8259CL).", "Together these used 9.4 vCPU-hours.", "Its runs, timed or not, include those on the perfect crystal, but not any shared ones behind its element's energy."]}}